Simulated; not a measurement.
{"reaction": "W(NEtMe)6 + H2O → W(NEtMe)5(OH) + HNEtMe", "what": "Exchange of NEtMe in hexakis(ethylmethylamido)tungsten with H2O, in the gas", "ligands": {"NEtMe": "ethylmethylamido", "OH": "hydroxo"}, "about": "Each species is calculated as one uncharged molecule in vacuum, in its lowest form found, whatever its form in a real solid, liquid or vapour. Molecules are chosen to fill series, and some have never been made.", "series": ["Exchange of X in WX6 with H2O, in the gas"], "method": {"program": "The DFT code, in Gaussian basis sets, with all electrons and scalar relativity (X2C).", "structures": "Shapes, conformers and spins were searched with the learned potential OrbMol-v2. The lowest few of each spin were then relaxed in PBE0-D3(BJ), which also gave the harmonic vibrations. That used x2c-TZVPPall on C and H, and the energies' basis on other atoms.", "energies": "Single points on those structures, each with a search for lower electronic states, in x2c-TZVPPall (quadruple zeta from K on) with added diffuse functions, and with no counterpoise correction. Open shells are unrestricted, and so is a singlet where that lowers it. Each species has the spin that is lowest in ωB97M-V, which is the main method. ωB97M(2) is a double hybrid.", "thermal_terms": "An ideal gas at 1 bar, of rigid rotors with PBE0-D3(BJ)'s unscaled harmonic vibrations. The entropy of modes under about 100 cm⁻¹ is damped by Grimme's formula. Only one conformer counts, so entropies and free energies of floppy molecules are rough. All the methods share these terms, and the spin–orbit shift.", "charges_and_bond_orders": "Intrinsic charges and spin populations come from the DFT code's own form of intrinsic atomic orbitals, and bond orders are Wiberg–Mayer indices in similar orbitals.", "spin_orbit_coupling": "Its shift is that of self-consistent two-component PBE0, in a triple-zeta basis with spin–orbit core potentials on heavy atoms. A light degenerate radical has its first-order lowering instead, and a free F, Cl or Br atom has its hydride's shift plus that lowering (an atom's from the DFT code's built-in PBE atom)."}, "check_against_measurements": "This reaction counts as unchecked, as the check had too few cases like it. On 30 measured exchange enthalpies (nearly all the mean, per ligand, of replacing all of a centre's halides, methyls or hydrides with HF or water), ωB97M-V is off by a mean of 5 kJ/mol (11%), and passes the marks that were set beforehand.", "check_of_the_search": "Of 139 random reactions that were searched again, with 2.5 times the effort and other random starts, 0 of 263 species and 2 of 32 saddles came out over 4 kJ/mol lower. The largest fall in a barrier was 41 kJ/mol (13%). The reaction enthalpies moved by a mean of 0.1 kJ/mol (0.04%). That leaves out 1 whose repeat hadn't ended.", "products_less_reactants": {"enthalpy_at_298_K_kJ_per_mol": {"ωB97M-V": -49.4, "PBE0-D3(BJ)": -46.1, "r²SCAN-D4": -52.7, "ωB97M(2)": -38.2}, "agreement": "The 4 values agree on its sign. They span 14 kJ/mol, or 29% of ωB97M-V's.", "its_parts_kJ_per_mol": {"ωB97M-V electronic energy": -50.1, "spin–orbit shift": 0.1, "PBE0-D3(BJ) zero-point energy": 2.8, "heating to 298 K": -2.3}, "PBE0-D3(BJ)_entropy_at_298_K_J_per_mol_K": 61, "ωB97M-V_Gibbs_energy_at_1_bar_kJ_per_mol": {"298 K": -68, "500 K": -79, "700 K": -90}, "D3(BJ)_dispersion's_part_of_PBE0's_value_kJ_per_mol": 34.5}, "barrier": {"path": "One step, in the reactant's spin, in which one molecule of the co-reactant binds to the centre, and passes a hydrogen to the leaving ligand's donor atom. No other mechanism was searched, and one may be faster. Any complex of the two reactants isn't calculated here. Where a Lewis acid meets a base such as NH3 or H2O, the barrier from their complex can be higher by 100 kJ/mol or more.", "search": "It's the lowest found in 48 tries with the learned potential OrbMol-v2, refined in PBE0-D3(BJ). Only the potential's own saddle, which lies close by, was followed downhill to both sides.", "check_against_measurements": "This kind of step is unchecked, as the check had no such case. A check on 9 measured activation energies (of β-hydride elimination from alkyls of B, Al and Ga, and of the decay of SiH4, Si2H6 and GeH4) missed its marks, as only 5 gave a saddle in PBE0. With ωB97M-V added for such saddles, 9 of the same cases give one, and ωB97M-V is off by a mean of 10 kJ/mol (6.3%), and most on Si2H6, whose saddle lies under its products. Its changes between like molecules are 83% off, and too few are clear for a verdict.", "from_the_separate_reactants_to_the_saddle_without_tunnelling": {"enthalpy_at_298_K_kJ_per_mol": {"ωB97M-V": 177.3, "PBE0-D3(BJ)": 183.5, "r²SCAN-D4": 169.2, "ωB97M(2)": 186.2}, "agreement": "The 4 values agree on its sign. They span 17 kJ/mol, or 10% of ωB97M-V's.", "its_parts_kJ_per_mol": {"ωB97M-V electronic energy": 177.3, "spin–orbit shift": -0.4, "PBE0-D3(BJ) zero-point energy": 8.2, "heating to 298 K": -7.9}, "PBE0-D3(BJ)_entropy_at_298_K_J_per_mol_K": -184, "ωB97M-V_Gibbs_energy_at_1_bar_kJ_per_mol": {"298 K": 232, "500 K": 268, "700 K": 304}, "D3(BJ)_dispersion's_part_of_PBE0's_value_kJ_per_mol": -12.1}, "saddle_in_PBE0-D3(BJ)": {"imaginary_wavenumber_cm⁻¹": 200, "breaking": [{"bond": "O–H", "length_Å": 1.321, "order": 0.3}, {"bond": "W–N", "length_Å": 2.497, "order": 0.34}], "forming": [{"bond": "N–H", "length_Å": 1.129, "order": 0.56}, {"bond": "W–O", "length_Å": 2.807, "order": 0.19}], "moving_hydrogen's_intrinsic_charge_e": 0.31, "centre's_intrinsic_charge_e": 1.65, "atoms_Å": "W 0.000 0.000 0.000; C 2.801 -0.456 -3.328; C 1.555 -0.874 -2.556; N 1.570 -0.620 -1.123; C 2.865 -0.987 -0.590; H 3.676 -1.059 -3.087; H 3.058 0.591 -3.153; H 2.604 -0.572 -4.396; H 1.391 -1.949 -2.723; H 0.707 -0.366 -2.990; H 2.844 -1.022 0.490; H 3.139 -1.984 -0.957; H 3.666 -0.308 -0.900; C -1.740 -2.809 2.486; C -0.549 -1.863 2.437; N 0.045 -1.679 1.124; C 0.788 -2.877 0.787; H -2.124 -2.869 3.507; H -1.479 -3.821 2.175; H -2.545 -2.459 1.841; H -0.844 -0.898 2.834; H 0.229 -2.249 3.113; H 1.174 -2.832 -0.224; H 1.630 -3.009 1.482; H 0.177 -3.783 0.868; C 2.679 -0.315 2.874; C 1.677 0.738 2.421; N 1.508 0.851 0.985; C 2.490 1.738 0.422; H 3.671 -0.142 2.450; H 2.774 -0.286 3.961; H 2.353 -1.315 2.591; H 2.007 1.710 2.810; H 0.711 0.527 2.877; H 3.500 1.508 0.782; H 2.502 1.681 -0.662; H 2.277 2.780 0.702; C -2.123 1.244 3.598; C -2.247 0.877 2.123; N -1.046 1.117 1.334; C -0.628 2.492 1.525; H -1.962 2.311 3.758; H -3.047 0.970 4.111; H -1.302 0.710 4.084; H -3.072 1.447 1.677; H -2.534 -0.160 2.034; H -1.510 3.130 1.645; H -0.067 2.849 0.666; H -0.009 2.634 2.417; C 0.652 3.566 -2.142; C 0.447 2.067 -2.324; N -0.409 1.459 -1.326; C -1.750 2.021 -1.405; H 1.336 3.937 -2.908; H -0.282 4.121 -2.235; H 1.084 3.786 -1.165; H 0.027 1.904 -3.330; H 1.416 1.579 -2.304; H -1.789 3.020 -0.958; H -2.057 2.128 -2.454; H -2.470 1.381 -0.901; C -2.407 -3.504 -2.247; C -1.165 -2.845 -1.659; N -1.155 -1.390 -1.723; C -1.465 -0.919 -3.064; H -3.312 -3.083 -1.805; H -2.390 -4.575 -2.033; H -2.472 -3.386 -3.329; H -0.273 -3.258 -2.147; H -1.110 -3.118 -0.609; H -1.252 0.143 -3.150; H -0.886 -1.450 -3.827; H -2.526 -1.056 -3.300; O -2.759 -0.500 -0.134; H -2.018 -1.065 -1.071; H -3.161 -1.181 0.405"}}, "rates": {"method": "Transition-state theory for this one path, with no tunnelling or recrossing, for a free precursor molecule in 100 Pa of the co-reactant. It's capped where the step or its reverse would outrun the collisions of hard spheres 5 Å across. Where the two bind by over about 90 kJ/mol, most of the precursor can be held as their complex, and reacts more slowly than this. It's the forward rate alone, in the high-pressure limit, so a small molecule at a reactor's pressure can be far slower, and a surface far faster. The rates aren't checked against measurements, and an error of 10 kJ/mol changes one 8-fold at 300 °C. The methods share their entropies, whose error can be tenfold too, and isn't in the spread.", "200 °C": {"log10_of_the_rate_per_s": {"ωB97M-V": -19.1, "PBE0-D3(BJ)": -19.8, "r²SCAN-D4": -18.2, "ωB97M(2)": -20.1}, "spread_across_methods_in_powers_of_ten": 1.9, "in_ωB97M-V": {"set_by": "the saddle", "ΔH_kJ_per_mol": 177, "log10_of_the_prefactor_of_exp(−ΔH/RT)_per_s": 0.4}}, "300 °C": {"log10_of_the_rate_per_s": {"ωB97M-V": -15.6, "PBE0-D3(BJ)": -16.1, "r²SCAN-D4": -14.8, "ωB97M(2)": -16.4}, "spread_across_methods_in_powers_of_ten": 1.6, "in_ωB97M-V": {"set_by": "the saddle", "ΔH_kJ_per_mol": 177, "log10_of_the_prefactor_of_exp(−ΔH/RT)_per_s": 0.6}}, "400 °C": {"log10_of_the_rate_per_s": {"ωB97M-V": -13.0, "PBE0-D3(BJ)": -13.5, "r²SCAN-D4": -12.4, "ωB97M(2)": -13.7}, "spread_across_methods_in_powers_of_ten": 1.3, "in_ωB97M-V": {"set_by": "the saddle", "ΔH_kJ_per_mol": 177, "log10_of_the_prefactor_of_exp(−ΔH/RT)_per_s": 0.7}}}, "species": [{"species": "W(NEtMe)6", "name": "hexakis(ethylmethylamido)tungsten", "formula": "C18H48N6W", "spin": "singlet", "starts_relaxed": {"by the learned potential": 64, "by DFT, until clearly higher": 2}, "in_PBE0-D3(BJ)": {"bonds_to_the_centre": [{"ligand": "NEtMe", "count": 6, "distances_Å": {"W–N": 2.03}, "bond_order": 0.86, "relaxed_force_constant_N_per_m": 271, "ligand's_intrinsic_charge_e": -0.27}], "angles_degrees": {"N–W–N": [88, 89, 90, 91, 92, 177, 178, 179]}, "centre's_charge_e": {"intrinsic": 1.62, "Bader": 2.74}, "dipole_moment_D": 0.16, "highest_filled_level_eV": -5.52, "orbital_gap_eV": 4.37, "zero_point_energy_kJ_per_mol": 1756.0, "entropy_at_298_K_J_per_mol_K": 853, "strongest_harmonic_infrared_bands_[cm⁻¹,km/mol]": [[896, 326], [1023, 640], [2965, 250], [2978, 848], [3053, 257]], "atoms_Å": "W 0.000 0.000 0.000; C 1.818 -2.919 -2.232; C 1.319 -1.491 -2.407; N 1.477 -0.636 -1.238; C 2.854 -0.190 -1.192; H 1.232 -3.448 -1.481; H 2.867 -2.957 -1.933; H 1.726 -3.460 -3.177; H 0.270 -1.519 -2.689; H 1.863 -1.040 -3.251; H 3.042 0.402 -0.305; H 3.556 -1.034 -1.193; H 3.097 0.418 -2.077; C -1.078 -3.107 2.638; C -0.355 -1.769 2.545; N 0.354 -1.519 1.298; C 1.461 -2.447 1.204; H -1.555 -3.193 3.617; H -0.399 -3.954 2.531; H -1.855 -3.197 1.879; H -1.073 -0.970 2.696; H 0.364 -1.725 3.378; H 2.136 -2.163 0.405; H 2.022 -2.479 2.148; H 1.125 -3.474 1.006; C 3.334 0.363 2.352; C 1.879 0.814 2.356; N 1.325 1.127 1.045; C 1.791 2.442 0.656; H 3.997 1.106 1.906; H 3.672 0.197 3.377; H 3.452 -0.570 1.802; H 1.798 1.708 2.992; H 1.274 0.046 2.828; H 2.867 2.555 0.832; H 1.604 2.633 -0.395; H 1.295 3.230 1.241; C -3.646 -0.265 2.107; C -2.927 0.448 0.969; N -1.506 0.687 1.176; C -1.343 1.594 2.294; H -3.594 0.292 3.043; H -4.702 -0.381 1.853; H -3.233 -1.259 2.280; H -3.425 1.417 0.811; H -3.050 -0.129 0.058; H -2.092 2.398 2.258; H -0.356 2.043 2.288; H -1.473 1.093 3.262; C -2.386 2.903 -1.643; C -1.057 2.780 -0.909; N -0.290 1.586 -1.233; C 0.355 1.787 -2.512; H -2.881 3.836 -1.363; H -2.260 2.912 -2.727; H -3.049 2.077 -1.387; H -0.447 3.665 -1.142; H -1.244 2.807 0.161; H -0.359 2.122 -3.275; H 1.129 2.568 -2.454; H 0.820 0.876 -2.869; C -2.960 -2.950 -0.614; C -1.522 -2.547 -0.910; N -1.298 -1.120 -1.080; C -2.048 -0.661 -2.231; H -3.337 -2.453 0.280; H -3.010 -4.028 -0.446; H -3.635 -2.717 -1.439; H -1.207 -3.066 -1.829; H -0.877 -2.900 -0.110; H -1.732 0.334 -2.521; H -1.913 -1.342 -3.083; H -3.127 -0.621 -2.035"}}, {"species": "H2O", "name": "water", "formula": "H2O", "smiles": "O", "spin": "singlet"}, {"species": "W(NEtMe)5(OH)", "name": "pentakis(ethylmethylamido)(hydroxo)tungsten", "formula": "C15H41N5OW", "spin": "singlet", "starts_relaxed": {"by the learned potential": 100, "by DFT, until clearly higher": 2}, "in_PBE0-D3(BJ)": {"bonds_to_the_centre": [{"ligand": "NEtMe", "count": 1, "distances_Å": {"W–N": 1.994}, "bond_order": 0.99, "relaxed_force_constant_N_per_m": 315, "ligand's_intrinsic_charge_e": -0.21}, {"ligand": "NEtMe", "count": 2, "distances_Å": {"W–N": 2.007}, "bond_order": 0.86, "relaxed_force_constant_N_per_m": 290, "ligand's_intrinsic_charge_e": -0.26}, {"ligand": "NEtMe", "count": 2, "distances_Å": {"W–N": 2.029}, "bond_order": 0.84, "relaxed_force_constant_N_per_m": 262, "ligand's_intrinsic_charge_e": -0.29}, {"ligand": "OH", "count": 1, "distances_Å": {"W–O": 1.973}, "bond_order": 0.72, "relaxed_force_constant_N_per_m": 267, "ligand's_intrinsic_charge_e": -0.44}], "angles_degrees": {"N–W–N": [87, 89, 90, 91, 92, 93, 94, 174, 176], "N–W–O": [86, 88, 90, 178]}, "centre's_charge_e": {"intrinsic": 1.69, "Bader": 2.81}, "dipole_moment_D": 1.84, "highest_filled_level_eV": -5.53, "orbital_gap_eV": 4.13, "zero_point_energy_kJ_per_mol": 1497.7, "entropy_at_298_K_J_per_mol_K": 794, "strongest_harmonic_infrared_bands_[cm⁻¹,km/mol]": [[568, 247], [899, 251], [1025, 447], [2980, 337], [2990, 411]], "atoms_Å": "W 0.000 0.000 0.000; C 1.738 -0.138 -3.669; C 1.965 -0.668 -2.260; N 1.572 0.258 -1.199; C 2.548 1.326 -1.123; H 2.036 -0.896 -4.397; H 2.317 0.762 -3.879; H 0.685 0.090 -3.829; H 3.029 -0.912 -2.137; H 1.405 -1.590 -2.134; H 2.241 2.073 -0.400; H 2.679 1.816 -2.094; H 3.535 0.938 -0.833; C -3.334 2.178 -0.226; C -2.668 1.075 -1.034; N -1.217 1.166 -1.090; C -0.799 2.122 -2.085; H -3.034 2.118 0.820; H -4.421 2.074 -0.274; H -3.082 3.173 -0.600; H -2.939 0.113 -0.601; H -3.061 1.096 -2.060; H -1.285 3.097 -1.946; H -1.062 1.785 -3.100; H 0.276 2.279 -2.051; C -2.051 -3.346 -0.011; C -0.709 -2.940 -0.606; N -0.685 -1.561 -1.072; C -1.334 -1.489 -2.361; H -2.857 -3.293 -0.746; H -2.303 -2.685 0.818; H -2.005 -4.374 0.355; H 0.063 -3.069 0.145; H -0.462 -3.610 -1.443; H -1.352 -0.470 -2.732; H -0.801 -2.113 -3.093; H -2.366 -1.858 -2.325; C 1.109 1.506 3.504; C 1.630 1.600 2.076; N 0.577 1.623 1.072; C 0.005 2.948 1.016; H 0.526 0.595 3.637; H 1.940 1.483 4.213; H 0.478 2.357 3.765; H 2.239 2.512 1.981; H 2.296 0.762 1.888; H 0.761 3.696 0.729; H -0.810 2.987 0.305; H -0.389 3.267 1.990; C 2.730 -2.976 0.452; C 2.462 -1.587 1.019; N 1.057 -1.246 1.198; C 0.556 -1.925 2.375; H 3.807 -3.147 0.394; H 2.306 -3.764 1.076; H 2.316 -3.076 -0.551; H 2.966 -1.507 1.993; H 2.923 -0.851 0.363; H -0.504 -1.726 2.504; H 1.097 -1.597 3.272; H 0.694 -3.011 2.308; O -1.504 -0.278 1.247; H -1.515 0.347 1.974"}}, {"species": "HNEtMe", "name": "ethylmethylamine", "formula": "C3H9N", "smiles": "CCNC", "spin": "singlet"}], "run_times": ["search over shapes, conformers and spins, with the learned potential OrbMol-v2, 4 runs (3 to 73 atoms): 13 to 4,268 s each on 4 vCPUs (AMD EPYC).", "PBE0-D3(BJ) relaxations and vibrations, in the DFT code (73 atoms): 134 s on one H200.", "single points in four functionals, with PBE0's charges and bond orders, in the DFT code, 2 runs (73 to 76 atoms): 69 to 75 s each on one H200.", "PBE0-D3(BJ) relaxations and vibrations, in the DFT code, 2 runs (3 to 13 atoms): 7 to 25 s each on 4 vCPUs (AMD EPYC).", "single points in four functionals, with PBE0's charges and bond orders, in the DFT code, 2 runs (3 to 13 atoms): 13 to 39 s each on 4 vCPUs (AMD EPYC).", "PBE0-D3(BJ) relaxations and vibrations, in the DFT code (63 atoms): 1,862 s on 32 vCPUs (AMD EPYC).", "single points in four functionals, with PBE0's charges and bond orders, in the DFT code (63 atoms): 812 s on 32 vCPUs (AMD EPYC).", "PBE0 single points without and with spin–orbit coupling, in the DFT code, 3 runs (63 to 76 atoms): 61 to 117 s each on 32 vCPUs (AMD EPYC).", "PBE0 single points without and with spin–orbit coupling, in the DFT code, 2 runs (3 to 13 atoms): 3 to 6 s each on 4 vCPUs (AMD EPYC).", "search for the saddle point, with the learned potential OrbMol-v2 (76 atoms): 7,924 s on 4 vCPUs (AMD EPYC).", "PBE0-D3(BJ) saddle search and vibrations, in the DFT code (76 atoms): 71 s on one H200."]}